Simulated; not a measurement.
{"formula": "NbOF3", "space_group": "Cmcm", "property": "point defect", "of": {"defect": "Mo on Nb's site"}, "method": {"name": "r²SCAN+rVV10 supercell at one k-point, searched from several starting structures in PBEsol, relaxed in VASP, given its energies by single points in our DFT code, corrected for its size, and set against HSE06's band edges", "program": "VASP 6.6.1 for the supercells' structures, with our DFT code for their energies, our DFT code for the band edges and the permittivity, and pydefect 0.10.1 for the correction", "known_error": "Twenty donors' levels were 0.15 eV from measured ones on average, but the seven deeper than 0.1 eV were 0.4 off and the worst 1.4; formation energies were 0.5 eV off for Schottky and Frenkel pairs, nearly all in halides, and a like calculation of neutral oxygen vacancies was 0.8 eV off. All those tests but the oxygen vacancies' had VASP's energies for the supercells, and not our DFT code's. The cells weren't relaxed again in our DFT code, which would usually change the energies only slightly."}, "notes": ["Charges from +1 to −1 were calculated, in a supercell of 80 atoms whose images lie 11.1 Å apart. There, at one mean-value k-point, away from Γ, VASP relaxed ten defect structures with PBEsol, and then, with r²SCAN+rVV10, the best at each charge that the defect held. A relaxation stops, often at its first step in the second functional, once it is predicted to gain under 4 meV more in the first or 8 meV in the second, and that gain is counted. One that runs out of steps may have up to 50 meV left. The size correction (after Kumagai and Oba) uses a static permittivity of 5 to 161 by axis.", "Where Mo has a partly filled d or f shell, its levels are less sure, since r²SCAN misplaces such a shell.", "Only the nearest neighbours are listed, so longer bonds may be left out. In such a compound of Nb, HSE06's gap may be too wide as well as too narrow, and the levels' depths err with it. The edges' error also passes into the formation energies of charged states, and of those with a shallow or localised carrier.", "The remaining notes are on the crystal's structure and ground state.", "In a wide-gap oxide of Ti, V, Nb, Ta, Mo or W, the gap in r²SCAN+rVV10 is typically 0 to 15% below the measured edge of absorption, by our tests."], "caution": "Some of these results are doubtful; see the notes after them.", "structure": {"cell": {"a": 8.184, "b": 5.575, "c": 5.615}, "sites": [["Nb", "4c", 0, 0.2236, 0.25], ["O", "4a", 0, 0, 0], ["F", "4b", 0, 0.5, 0], ["F", "8g", 0.224, 0.2902, 0.25]], "relaxed_in": "r²SCAN+rVV10", "starting_structure": "a calculated one from the Open Quantum Materials Database"}, "values": {"host_band_gap_eV": 4.04, "stable_charges": [1, 0], "further_charges_may_be_stable": true, "transition_levels": [{"charges": "+1/0", "above_valence_band_eV": null, "below_conduction_band_eV": null}], "formation_energy_with_fermi_level_at_valence_band_top_eV": {"+1": -3.2, "0": null}, "formation_energy_with_fermi_level_in_mid_gap_eV": -1.18, "growth_for_these_energies": {"favours_the_defect": "most", "chemical_potentials_from_elements_at_0_K_eV": {"Mo": -1.88, "Nb": -5.14}, "in_equilibrium_with": ["solid NbF₅ from the Materials Project", "solid MoO₂F (structure by analogy)"]}, "unpaired_electrons": {"+1": 0, "0": 1}}, "ground_state": {"method": "r²SCAN+rVV10", "program": "our DFT code", "energy_above_hull_meV_per_atom": 0, "magnetic_order": "none"}, "notes_on_the_results": {"notes": ["Aligned by the mean electrostatic potential, HSE06's valence-band top lies 0.71 eV below r²SCAN+rVV10's, and its conduction-band bottom 0.36 eV above r²SCAN+rVV10's, whose gap is 2.98 eV with the supercell's settings. Unless it is said below, a deep level stays put while those edges move, so its depth changes by that edge's shift.", "The formation energies and levels are from single points in our DFT code with r²SCAN+rVV10, at the same k-point, on the structures that VASP relaxed: the perfect cell's and the defect's at charges of +1, 0 and −1, and also as the trapped electron distorts it. The elements' energies are our DFT code's too, as the chemical potentials are. The structures, the spins, the orbitals that decide which states count and the relaxation that follows a capture are VASP's. So are r²SCAN's own gap and band edges above.", "It isn't known whether the defect can turn negative.", "At a charge of +1, it has 2 O at 1.75 Å and 4 F at 1.84 to 2.07 Å, where Nb had 4 F at 1.87 to 2.08 Å and 2 O at 1.88 Å. At a charge of 0 the defect has the localised electron. 58% of its orbital is on one Mo, with 16% in all on two Nb nearby. The Mo's 2 bonds to O, of 1.75 Å, lengthen by 0.08 Å, and its 4 bonds to F, of 1.84 to 2.07 Å, hardly change.", "The following capture's numbers are only for information, and aren't settled, since the energy of one of its two charges isn't. At a charge of 0 the defect can capture a hole from the valence-band top, which frees 2.91 eV. The atoms then move, by 2.5 amu^½ Å in mass-weighted distance, and give 1.12 eV to phonons, so the emission peaks at 1.79 eV. Of that relaxation, 0.55 eV is the correction for the cell's size, mostly for the ions' polarisation beyond it. The motion and its forces are only those within the cell. By the forces that set off that motion, the phonons' mean energy is 92 meV, and so the Huang–Rhys factor is 12. That makes the band 0.75 eV wide at half its height in the cold, and 0.78 eV at 300 K. The two states' parabolas cross 0.71 eV up, which is the classical barrier to capture without light. Any error in HSE06's gap passes into these energies.", "At a charge of 0 the electron settles deeply on Mo, whose empty d levels r²SCAN may put far too low, so that charge's energy and levels aren't settled.", "These numbers aren't settled, and are only for information. With the Fermi level at the valence-band top, the formation energy came out at −0.29 eV at a charge of 0. A localised carrier's energy is from an orbital of the distorted cell without it, and moves with its band edge from r²SCAN to HSE06. Counted from the valence-band top, the runs put the level (+1/0) at 2.91 eV.", "F₂ and O₂ are taken as no richer than at 1000 K and 1 bar, and all else is at 0 K. With the Fermi level less than 3.20 eV above the valence-band top its energy is below zero, so it would form until it had pushed the Fermi level back."]}, "run_times": {"this_property": ["Our DFT code, r²SCAN single point, 2 runs (10 atoms): 5 s (72 k-points) and 8 s (300 k-points) on 4 vCPUs (AMD EPYC).", "Our DFT code, r²SCAN single point with band energies, 2 runs (10 atoms, 72 k-points): 7 s (bands at 4 k-points) and 9 s (bands at 92 k-points) on 4 vCPUs (AMD EPYC).", "Our DFT code, HSE06 single point (10 atoms, 48 k-points): 16 s on 16 vCPUs (AMD EPYC).", "Our DFT code, r²SCAN single point with band energies (10 atoms, 180 k-points, bands at 4 k-points): 6 s on 4 vCPUs (AMD EPYC).", "Our DFT code, r²SCAN DFPT Γ-point phonons, permittivity and Born charges with their ground state (10 atoms, 72 k-points, further k-points of its own for the field's response): 31 s on 16 vCPUs (AMD EPYC).", "pydefect, finite-size charge corrections, 16 runs: 2 to 4 s each on 4 vCPUs, summing to 41 s.", "Our DFT code, r²SCAN+rVV10 single point, 5 runs (80 atoms, 1 k-point): from 34 s (charged cell) to 2.0 min (spin-polarised) on 4 vCPUs (Intel Xeon), summing to 6.3 min.", "Our DFT code, r²SCAN+rVV10 single point with band energies, 2 runs (10 atoms, 180 k-points): 15 s (bands at 4 k-points) and 46 s (bands at 18 k-points) on 4 vCPUs (Intel Xeon).", "Its runs, timed or not, include those on the perfect crystal, and any on an element, but not those behind its hull of competing phases."]}}